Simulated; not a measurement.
{"formula": "Zn2(O2)F4", "space_group": "Cm", "property": "electric field gradients and quadrupole couplings", "method": {"name": "r²SCAN+rVV10", "program": "dft", "known_error": "In our tests on 74 crystals, none a known magnet or with a U, 83 quadrupole couplings lay typically 10% from the measured ones, but small ones can be far off, and in four salts with nearly degenerate d orbitals Fe's Mössbauer splittings were mostly 1.6 to 3 times too large."}, "notes": ["The gradients are for atoms at rest. Vzz is the tensor's principal value of largest size. A coupling is the size of eQVzz/h, for the isotope's tabulated quadrupole moment Q (Stone, IAEA, INDC(NDS)-0833, 2021). A site's number counts its element's sites in the structure's order.", "The gradients are those of the magnetic state, whose order, uneven filling of the orbitals or slight distortion can give a site a gradient or an asymmetry that the structure's symmetry forbids. Where it makes a site's atoms differ, the largest is given. An NQR line leaves out the hyperfine field of that order, which would split it.", "The remaining notes are on the crystal's structure and ground state.", "Where the moments lie on non-metals, the gap in r²SCAN+rVV10 can be far narrower than a hybrid functional's.", "r²SCAN+rVV10 can choose the wrong magnetic order, or give one to a crystal that really has none."], "caution": "The crystal's structure or ground state is in some doubt; see the notes after the results.", "structure": {"cell": {"a": 5.417, "b": 3.119, "c": 11.936, "beta": 90.59}, "sites": [["Zn", "2a", 0, 0, 0], ["Zn", "2a", 0.3263, 0, 0.6624], ["O", "2a", 0.015, 0, 0.2825], ["O", "2a", 0.9763, 0, 0.3813], ["F", "2a", 0.3315, 0, 0.9204], ["F", "2a", 0.6578, 0, 0.582], ["F", "2a", 0.6686, 0, 0.0804], ["F", "2a", 0.9948, 0, 0.742]], "relaxed_in": "r²SCAN+rVV10", "starting_structure": "a calculated one from the Alexandria database"}, "values": {"sites": {"Zn1": {"Vzz_1e21_V_per_m2": 4.06, "asymmetry": 0.03, "Vzz_axis": "along c", "isotope": "67Zn", "quadrupole_coupling_size_MHz": 12.0, "highest_NQR_line_MHz": 3.6}, "Zn2": {"Vzz_1e21_V_per_m2": 4.06, "asymmetry": 0.03, "Vzz_axis": "along c", "isotope": "67Zn", "quadrupole_coupling_size_MHz": 12.0, "highest_NQR_line_MHz": 3.59}, "O1": {"Vzz_1e21_V_per_m2": 14.3, "asymmetry": 0.02, "isotope": "17O", "quadrupole_coupling_size_MHz": 8.85, "highest_NQR_line_MHz": 2.66}, "O2": {"Vzz_1e21_V_per_m2": 14.3, "asymmetry": 0.02, "isotope": "17O", "quadrupole_coupling_size_MHz": 8.86, "highest_NQR_line_MHz": 2.66}, "F1": {"Vzz_1e21_V_per_m2": -4.31, "asymmetry": 0.01}, "F2": {"Vzz_1e21_V_per_m2": -4.73, "asymmetry": 0.01}, "F3": {"Vzz_1e21_V_per_m2": -4.71, "asymmetry": 0.01}, "F4": {"Vzz_1e21_V_per_m2": -4.32, "asymmetry": 0.01}}}, "ground_state": {"method": "r²SCAN+rVV10", "program": "dft", "energy_above_hull_meV_per_atom": 71, "magnetic_order": "antiferromagnetic"}, "notes_on_the_results": {"notes": ["The remaining notes are on the crystal's structure and ground state.", "In its magnetic order, a distortion strains the crystal by up to 0.4% and shifts atoms by up to 0.09 Å, which is averaged out in the structure that is given."]}, "run_times": {"this_property": ["r²SCAN+rVV10 single point with electric field gradients (16 atoms, 192 k-points, spin-polarised): 41 s on 16 vCPUs (AMD EPYC)."]}}